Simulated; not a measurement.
{"formula": "V4AuC2As", "space_group": "P-6m2", "property": "relaxed structure and formation energy", "method": {"name": "r²SCAN", "program": "dft", "known_error": "On magnetic metals in our tests, it missed measured formation enthalpies by 0.08 eV per atom and volumes by 2% on average. Its competing phases and elements may have used any of our builds. Put on one zero, their energies agreed within 0.13 meV per atom in nine of ten, but about one magnetic run in fifty ended in another state."}, "notes": ["A learned potential took the relaxation's first steps, and DFT finished it. No distortion of lower symmetry was looked for, except any that an order of spins or orbitals brings, so the crystal may be unstable against one.", "The values with spin–orbit coupling rest on a further run, with no atom moved and the spins started along c. All the others leave it out.", "The hull is built from a list of measured and predicted phases of these elements, in the same method. Most of those were relaxed by a learned potential and then loosely by DFT, which in a few left the potential's cell as it was.", "In our tests the cohesive energies of 22 transition metals missed by 0.4 eV per atom on average, and a compound carries its elements' errors in proportion.", "The states at the Fermi level are averaged over about 0.1 eV.", "A label such as V1 counts that element's sites, in the structure's order.", "Our list of phases has no other structure of this formula, so none was compared."], "caution": "Some of these results are doubtful; see the notes after them.", "values": {"formation_energy_eV_per_atom": -0.514, "energy_above_hull_meV_per_atom": 52, "cohesive_energy_eV_per_atom": 5.54, "band_gap_eV": 0.0, "states_at_fermi_level_per_eV_per_atom": 0.67, "unenhanced_sommerfeld_coefficient_mJ_per_K2_per_mol_of_atoms": 1.58, "density_g_per_cm3": 8.56, "volume_Å3_per_atom": 12.12, "magnetic_order": "ferromagnetic", "kind_of_order_is_decided_in_this_method": false, "net_moment_μB_per_formula_unit": 0.64, "formation_energy_with_spin_orbit_eV_per_atom": -0.521, "band_gap_with_spin_orbit_eV": 0.0, "states_at_fermi_level_with_spin_orbit_per_eV_per_atom": 0.69, "dimensions_of_bonding": 3, "is_polar": false, "nearest_neighbours_Å": {"V–C": 2.01, "V–As": 2.51, "V–Au": 2.81}, "neighbours": {"V1": "3 C at 2.06 Å, 3 As at 2.51 Å and 9 V (3 at 2.72 and 6 at 3.03 Å) [VC₃As₃ octahedron, angles 74 to 95°]", "V2": "3 C at 2.01 Å, 9 V (3 at 2.72 and 6 at 3.03 Å) and 3 Au at 2.81 Å", "Au": "6 V at 2.81 Å and 6 Au at 3.03 Å [anticuboctahedron]", "C": "6 V (3 at 2.01 and 3 at 2.06 Å)", "As": "6 V at 2.51 Å"}, "lowest_mixture_of_other_formulas": [{"formula": "V6C5", "space_group": "P3_112", "share_of_atoms": 0.55, "formation_energy_eV_per_atom": -0.662, "structure_is_from": "the Materials Project"}, {"formula": "V4As3", "space_group": "C2/m", "share_of_atoms": 0.233, "formation_energy_eV_per_atom": -0.629, "structure_is_from": "the Materials Project"}, {"formula": "VAu3", "space_group": "P4/mmm", "share_of_atoms": 0.167, "formation_energy_eV_per_atom": -0.134, "structure_is_from": "Alexandria"}, {"formula": "VAs", "space_group": "Cmcm", "share_of_atoms": 0.05, "formation_energy_eV_per_atom": -0.658, "structure_is_from": "the Materials Project"}], "energy_above_that_mixture_meV_per_atom": 52}, "structure": {"cell": {"a": 3.033, "c": 12.174}, "sites": [["V", "2g", 0, 0, 0.3519], ["V", "2h", "1/3", "2/3", 0.1806], ["Au", "1a", 0, 0, 0], ["C", "2i", "2/3", "1/3", 0.2624], ["As", "1d", "1/3", "2/3", 0.5]], "relaxed_in": "r²SCAN", "before_relaxation": {"source": "a calculated one from the Open Quantum Materials Database", "space_group": "P-6m2", "cell": {"a": 3.026, "c": 12.375}, "sites": [["V", "2g", 0, 0, 0.3509], ["V", "2h", "1/3", "2/3", 0.1808], ["Au", "1a", 0, 0, 0], ["C", "2i", "2/3", "1/3", 0.2626], ["As", "1d", "1/3", "2/3", 0.5]]}}, "notes_on_the_results": {"notes": ["Through its 3 C and 3 As, V1 shares a face with 1 V, edges with 9 V, and corners with 9 V (V–C/As–V 139 to 178°). Through its 3 C, V2 shares edges with 3 V, and corners with 9 V (V–C–V 98 to 178°). That count leaves out Au.", "The formation energy is relative to bcc V, fcc Au, graphite and black As (not its usual form).", "The magnetic order is undecided, since the lowest states are too close to rank with confidence. DFT often gives a metal weak moments that the real one lacks, so this one's may not be real."]}, "run_times": {"relaxation_and_ground_state": ["The learned potential PET-OMat, first guess at the structure, which DFT may not use (8 atoms): 10 s on 4 vCPUs (AMD EPYC).", "r²SCAN single point, 10 runs: from 7 s (8 atoms, 432 k-points, light settings) to 42 s (16 atoms, 288 k-points, spin-polarised, light settings) on 4 vCPUs, summing to 3.3 min.", "r²SCAN single point, 3 runs (16 atoms, spin-polarised, light settings): from 28 s (216 k-points) to 43 s (288 k-points) on 16 vCPUs (AMD EPYC), summing to 1.7 min.", "r²SCAN relaxation (8 atoms, 432 k-points, spin-polarised, 5 steps): 13 s on 16 vCPUs (AMD EPYC).", "r²SCAN single point with band energies (8 atoms, 1,024 k-points, bands at 216 k-points, spin-polarised): 22 s on 16 vCPUs (AMD EPYC).", "r²SCAN single point with density of states (8 atoms, 300 k-points, 2,400-point k-mesh for the density of states, spin-polarised): 11 s on 16 vCPUs (AMD EPYC).", "r²SCAN+SOC single point with density of states (8 atoms, 300 k-points, 2,400-point k-mesh for the density of states): 31 s on 16 vCPUs (AMD EPYC).", "Together these used 61 vCPU-minutes."]}}